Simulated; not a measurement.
{"formula": "FrSnAs", "space_group": "P6_3mc", "property": "relaxed structure and formation energy", "method": {"name": "r²SCAN+rVV10", "program": "dft", "known_error": "On compounds with a large volume per atom in our tests, it missed measured formation enthalpies by 0.06 eV per atom and volumes by 1.7% on average."}, "notes": ["A learned potential took the relaxation's first steps, and DFT finished it. No distortion of lower symmetry was looked for, except any that an order of spins or orbitals brings, so the crystal may be unstable against one.", "The values with spin–orbit coupling rest on a further run, with no atom moved. All the others leave it out.", "The hull is built from a list of measured and predicted phases of these elements, in the same method. Most of those were relaxed by a learned potential and then loosely by DFT, which in a few left the potential's cell as it was.", "Our list of phases has no other structure of this formula, so none was compared.", "Nearly all the compounds of Fr from which the hull is built are copies of like elements' compounds, so a missing competing phase is likelier than usual.", "Francium has no stable isotope, so this crystal is radioactive.", "With spin–orbit coupling a gap in r²SCAN+rVV10 is usually too narrow, so it needn't be nearer the real one than the gap without."], "caution": "Some of these results are doubtful; see the notes after them.", "structure": {"cell": {"a": 4.216, "c": 14.17}, "sites": [["Fr", "2b", "1/3", "2/3", 0], ["Sn", "2a", 0, 0, 0.2238], ["As", "2b", "1/3", "2/3", 0.3141]], "relaxed_in": "r²SCAN+rVV10", "before_relaxation": {"source": "a guess, made by putting other elements into another crystal's structure, with its cell estimated from like compounds, by learned potentials and a fit to DFT's volumes", "space_group": "P6_3mc", "cell": {"a": 4.294, "c": 14.064}, "sites": [["Fr", "2b", "1/3", "2/3", 0], ["Sn", "2a", 0, 0, 0.2235], ["As", "2b", "1/3", "2/3", 0.314]]}}, "values": {"formation_energy_eV_per_atom": -0.455, "energy_above_hull_meV_per_atom": 12, "band_gap_eV": 0.42, "gap_is_direct": false, "least_direct_gap_eV": 0.53, "density_g_per_cm3": 6.35, "volume_Å3_per_atom": 36.35, "magnetic_order": "none", "formation_energy_with_spin_orbit_eV_per_atom": -0.458, "band_gap_with_spin_orbit_eV": 0.31, "least_direct_gap_with_spin_orbit_eV": 0.39, "dimensions_of_bonding": 3, "is_polar": true, "nearest_neighbours_Å": {"Sn–As": 2.75, "Fr–As": 3.59}, "neighbours": {"Fr": "3 As at 3.59 Å [FrAs₃, with angles of 72°; 1 more As at 4.45 Å]", "Sn": "3 As at 2.75 Å [SnAs₃ trigonal pyramid]", "As": "3 Sn at 2.75 Å and 3 Fr at 3.59 Å"}, "shortest_distances_of_other_pairs_Å": {"Fr–Sn": 4.0}, "lowest_mixture_of_other_formulas": [{"formula": "Fr2SnAs2", "space_group": "Ibam", "share_of_atoms": 0.737, "formation_energy_eV_per_atom": -0.548, "structure_is_by_analogy": true}, {"formula": "Fr4Sn23", "space_group": "Pm-3n", "share_of_atoms": 0.173, "formation_energy_eV_per_atom": -0.196, "structure_is_by_analogy": true}, {"formula": "FrSn3As3", "space_group": "Pnma", "share_of_atoms": 0.09, "formation_energy_eV_per_atom": -0.33, "structure_is_by_analogy": true}], "energy_above_that_mixture_meV_per_atom": 12}, "notes_on_the_results": {"notes": ["With a gap as narrow as this crystal's, r²SCAN+rVV10 can put the wrong valley lowest, as it does in Ge.", "Through its 3 As, Sn shares corners with 6 Sn (Sn–As–Sn 100°). That count leaves out Fr.", "The strongest bonds, judged by their lengths, form a three-dimensional network only if contacts that aren't among the listed neighbours are counted too, of which the shortest is Fr–Sn at 4.00 Å.", "The formation energy is relative to bcc Fr (a calculated form, as the solid has never been made), grey Sn and grey As.", "The relaxed crystal is itself among the listed phases, one built by analogy with a form of KSnAs.", "No moments survive from a start with parallel spins.", "The band gap is indirect, from a point near k = (0.05, 0.03, 0) to Γ. At their nearest, the two edges' k-points lie 0.12 Å⁻¹ apart. The least direct gap lies at a point near k = (0.04, 0, 0). Here k is in the reciprocal axes of the conventional cell.", "In r²SCAN+rVV10, a gap as narrow as this crystal's is often half the real one, or less."]}, "run_times": {"relaxation_and_ground_state": ["The learned potential PET-MAD, first guess at the structure, which DFT may not use (6 atoms): 11 s on 4 vCPUs (Intel Xeon).", "r²SCAN+rVV10 single point, 2 runs (6 atoms): 25 s (72 k-points) and 64 s (54 k-points, spin-polarised) on 4 vCPUs (Intel Xeon).", "r²SCAN+rVV10 relaxation, 2 runs (6 atoms): 1.9 min (243 k-points, 6 steps) and 2.9 min (98 k-points, 9 steps) on 4 vCPUs (Intel Xeon).", "r²SCAN+rVV10 single point with band energies, 4 runs (6 atoms, 192 k-points): from 34 s (bands at 13 k-points) to 61 s (bands at 79 k-points) on 4 vCPUs (Intel Xeon), summing to 2.8 min.", "r²SCAN+rVV10+SOC single point with band energies, 2 runs (6 atoms, 72 k-points): 33 s (bands at 10 k-points) and 2.7 min (with a search for the band edges over many further k-points) on 16 vCPUs (Intel Xeon).", "Together these used 88 vCPU-minutes."]}}